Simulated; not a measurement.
{"material": "amorphous Al₅₅Zr₂₅Ba₂₀ oxynitride with 13% N", "family": "amorphous high-κ oxides", "design": {"base": "Al", "second": "Zr", "second_percent": 25, "third": "Ba", "third_percent": 20, "fourth": null, "fourth_percent": 0, "nitrogen": 13}, "nominal_atomic_percent": {"Al": 22.62, "Ba": 8.22, "N": 7.65, "O": 51.23, "Zr": 10.28}, "method": "One cell of this glass, which learned potentials quenched from the melt and DFT then relaxed. One cell's values scatter about the glass's. Springs kept the hot anions from pairing. So fast a quench leaves more disorder than a real glass has, and the composition may really crystallise or unmix. VASP then calculated the cells in r²SCAN+rVV10 at one k-point, without spin. A cell counts as relaxed if no force is over 0.15 eV/Å. A learned potential proposes how the ions follow a strain or a field, and directions in which it slides are pinned. That can leave one cell's modulus a fifth too high. The moduli are Voigt's averages, an upper bound. Neighbours are counted within 1.32 times the cation's usual distance to its three nearest anions, and their means are over the cations. The mean bond length averages each kind of bond's median. The formation energy is from the elements' crystals and molecules, whose runs had their own cutoff and k-meshes, with no correction. The electrons' responses are plain r²SCAN's. The spectrum is of independent electrons on a finer mesh, with the empty bands raised by HSE06's shift. Tauc's line is fitted where α is 30,000 to 200,000 per cm, and no gap is given where it ends well below the cells' lowest transitions. The index is at 633 nm, from ε∞ in a finite field, with that spectrum's dispersion.", "check_against_measurements": {"summary": "Against measurements on dense films and bulk glasses of oxides and oxynitrides, this method's mean error, and its root-mean-square error in a change, were: density 1% low and 5% (45 cases); Young's modulus 18% low and 21% (29 cases); index 1% high and 3% (34 cases); dielectric constant κ 3% low and 37% (76 cases); Tauc gap 13% low and 23% (31 cases, and 1 with no value). Over amorphous materials of all sorts, they were 1% high and 2% for 50 bond lengths, and 1% high and 13% for 53 coordination numbers. No formation energy or thermal conductivity was compared.", "properties": {"density": {"bar": "met", "least_change_taken_as_resolved": "12%"}, "Young's modulus": {"bar": "missed, with an error in a change of 21% (23% among films), against a bar of 11% and 64% for predicting no change", "least_change_taken_as_resolved": "26%"}, "refractive index": {"bar": "missed, with an error in a change of 4.1% among films, against a bar of 3.5% and 19% for predicting no change", "least_change_taken_as_resolved": "7%"}, "dielectric constant κ": {"bar": "missed, with an error in a change of 37% (45% among films), against a bar of 15% and 90% for predicting no change", "least_change_taken_as_resolved": "57%"}, "Tauc gap": {"bar": "missed, with an error in a change of 23%, against a bar of 9% and 39% for predicting no change", "least_change_taken_as_resolved": "26%"}, "mean bond length": {"bar": "missed, with an error in a change of 2.7% among films, against a bar of 2% and 22% for predicting no change", "least_change_taken_as_resolved": "4%"}, "mean coordination number": {"bar": "missed, with an error in a change of 13% (15% among films), against a bar of 10% and 69% for predicting no change", "least_change_taken_as_resolved": "17%"}}}, "atoms_in_the_cell": {"Al": 23, "Ba": 8, "N": 7, "O": 52, "Zr": 10}, "density_g_per_cm3": 4.203, "youngs_modulus_gpa": 96.189, "mean_coordination": 5.244, "mean_bond_length_angstrom": 2.186, "formation_energy_ev_per_atom": -3.097, "bulk_modulus_gpa": 74.807, "shear_modulus_gpa": 37.407, "failures": [], "structure_from_the_learned_potential": {"cubic_cell_side_angstrom": 11.234, "positions_angstrom": {"Al": [[7.929, 0.997, 6.792], [10.417, 10.151, 3.405], [4.766, 7.428, 8.406], [7.129, 6.615, 10.498], [2.934, 1.593, 7.235], [4.274, 10.773, 2.049], [5.042, 10.813, 7.616], [6.55, 9.041, 0.895], [3.117, 10.451, 10.386], [2.893, 9.628, 7.183], [5.568, 0.499, 10.596], [7.279, 3.786, 5.261], [9.452, 4.296, 3.297], [1.39, 1.862, 9.925], [2.455, 3.722, 3.509], [5.534, 6.467, 5.642], [8.351, 1.449, 3.572], [4.21, 3.885, 5.341], [0.927, 6.052, 2.262], [8.989, 3.756, 7.431], [5.539, 2.245, 2.979], [9.485, 1.706, 9.461], [8.412, 6.27, 6.119]], "Ba": [[1.368, 4.486, 7.519], [4.28, 5.606, 0.836], [8.233, 9.179, 8.48], [8.01, 6.909, 2.88], [5.76, 3.917, 8.495], [5.733, 9.665, 4.738], [0.31, 1.409, 1.568], [10.465, 4.867, 10.908]], "N": [[3.606, 0.015, 6.499], [6.796, 10.443, 10.981], [8.521, 5.001, 4.724], [2.897, 8.955, 0.297], [2.171, 9.524, 8.843], [0.61, 7.233, 0.837], [1.518, 2.208, 3.854]], "O": [[7.042, 7.312, 5.606], [6.401, 7.249, 9.018], [11.186, 9.785, 1.826], [9.186, 0.026, 2.818], [4.548, 11.151, 9.257], [8.356, 9.087, 1.429], [1.862, 7.249, 3.275], [6.303, 7.324, 0.674], [11.151, 1.26, 9.097], [1.656, 0.231, 10.603], [8.043, 5.21, 7.444], [10.834, 9.921, 7.291], [4.17, 0.228, 0.453], [8.914, 0.873, 5.307], [6.805, 4.89, 10.702], [7.257, 1.417, 2.002], [9.85, 10.428, 10.697], [0.372, 11.081, 4.377], [6.226, 2.092, 10.333], [5.759, 4.697, 5.505], [2.183, 8.89, 5.759], [2.735, 4.832, 4.995], [9.318, 3.399, 9.073], [2.605, 2.269, 8.786], [3.982, 2.902, 6.696], [4.17, 3.212, 3.742], [4.658, 0.715, 3.328], [1.028, 5.916, 9.45], [9.504, 7.469, 6.761], [10.15, 8.67, 4.253], [1.4, 1.438, 6.338], [0.936, 6.664, 6.123], [8.651, 0.677, 8.327], [4.645, 9.032, 7.526], [5.516, 9.541, 2.221], [8.995, 1.79, 11.196], [0.922, 3.012, 11.085], [6.579, 11.094, 6.866], [6.894, 2.439, 4.191], [10.396, 3.282, 6.464], [8.452, 4.303, 1.815], [5.569, 3.396, 1.618], [4.349, 6.447, 6.948], [4.587, 7.212, 4.384], [9.808, 2.57, 3.542], [10.682, 5.412, 2.819], [3.682, 6.84, 9.633], [2.132, 4.772, 2.173], [11.091, 8.501, 9.75], [8.805, 7.153, 10.721], [7.592, 2.769, 6.753], [2.725, 10.381, 2.926]], "Zr": [[1.758, 8.822, 1.871], [1.793, 7.603, 10.053], [7.237, 3.189, 0.577], [0.275, 10.407, 9.115], [8.372, 11.197, 0.771], [11.055, 8.374, 6.018], [10.947, 1.799, 5.245], [2.403, 0.493, 4.522], [10.133, 8.473, 0.298], [2.654, 6.975, 5.103]]}}, "structure_relaxed_by_dft": {"cubic_cell_side_angstrom": 11.206, "positions_angstrom": {"Al": [[7.909, 0.997, 6.796], [10.382, 10.11, 3.396], [4.738, 7.404, 8.368], [7.099, 6.596, 10.466], [2.94, 1.599, 7.22], [4.243, 10.762, 2.045], [5.034, 10.769, 7.586], [6.506, 9.021, 0.884], [3.116, 10.419, 10.339], [2.88, 9.608, 7.143], [5.546, 0.508, 10.557], [7.268, 3.78, 5.262], [9.438, 4.275, 3.301], [1.396, 1.872, 9.908], [2.454, 3.7, 3.502], [5.544, 6.471, 5.628], [8.323, 1.437, 3.58], [4.216, 3.885, 5.322], [0.936, 6.033, 2.265], [8.957, 3.744, 7.44], [5.536, 2.231, 2.967], [9.448, 1.703, 9.467], [8.419, 6.262, 6.113]], "Ba": [[1.348, 4.478, 7.466], [4.266, 5.562, 0.822], [8.229, 9.128, 8.446], [7.992, 6.875, 2.858], [5.736, 3.939, 8.482], [5.846, 9.65, 4.693], [0.322, 1.377, 1.577], [10.432, 4.863, 10.897]], "N": [[3.609, 0.023, 6.479], [6.776, 10.413, 10.935], [8.508, 4.994, 4.719], [2.897, 8.929, 0.274], [2.161, 9.493, 8.805], [0.601, 7.206, 0.828], [1.515, 2.187, 3.868]], "O": [[7.051, 7.321, 5.619], [6.371, 7.217, 8.984], [11.152, 9.745, 1.824], [9.152, 0.016, 2.82], [4.534, 11.117, 9.222], [8.313, 9.06, 1.428], [1.878, 7.223, 3.264], [6.268, 7.305, 0.664], [11.118, 1.288, 9.093], [1.66, 0.232, 10.555], [8.029, 5.211, 7.439], [10.816, 9.922, 7.262], [4.157, 0.243, 0.447], [8.873, 0.858, 5.304], [6.785, 4.88, 10.677], [7.204, 1.394, 2.022], [9.829, 10.423, 10.685], [0.354, 11.025, 4.382], [6.212, 2.092, 10.289], [5.757, 4.703, 5.507], [2.168, 8.901, 5.707], [2.736, 4.824, 4.977], [9.235, 3.391, 9.095], [2.605, 2.287, 8.767], [3.986, 2.899, 6.676], [4.179, 3.218, 3.723], [4.621, 0.715, 3.342], [0.984, 5.906, 9.388], [9.521, 7.453, 6.759], [10.06, 8.631, 4.235], [1.4, 1.421, 6.338], [0.956, 6.666, 6.098], [8.64, 0.666, 8.326], [4.627, 9.0, 7.491], [5.486, 9.531, 2.212], [8.965, 1.783, 11.199], [0.916, 3.002, 11.084], [6.582, 11.041, 6.861], [6.878, 2.438, 4.193], [10.362, 3.244, 6.483], [8.44, 4.287, 1.816], [5.558, 3.377, 1.598], [4.309, 6.446, 6.897], [4.614, 7.214, 4.352], [9.783, 2.55, 3.543], [10.669, 5.386, 2.821], [3.657, 6.786, 9.584], [2.14, 4.755, 2.165], [11.05, 8.495, 9.721], [8.771, 7.137, 10.696], [7.561, 2.764, 6.759], [2.679, 10.382, 2.877]], "Zr": [[1.768, 8.784, 1.851], [1.777, 7.58, 10.008], [7.232, 3.183, 0.562], [0.268, 10.409, 9.091], [8.334, 11.164, 0.785], [11.048, 8.38, 5.984], [10.92, 1.768, 5.245], [2.416, 0.474, 4.525], [10.104, 8.46, 0.296], [2.684, 6.962, 5.094]]}}, "run_times": ["melt and quench on the learned potential PET-MAD-S 1.6 (with VASP's single points, to correct its pressure), 6 runs (95 to 104 atoms): 3,603 to 7,290 s each on 4 vCPUs (AMD EPYC, Intel Xeon).", "r²SCAN+rVV10 relaxation in VASP, 6 runs (95 to 104 atoms): 446 to 1,384 s each on 16 vCPUs (AMD EPYC, Intel Xeon).", "r²SCAN response to a field in VASP, 4 runs (97 to 104 atoms): 1,178 to 1,923 s each on 16 vCPUs (AMD EPYC).", "r²SCAN+rVV10 force constants in VASP, 4 runs (97 to 104 atoms): 501 to 4,956 s each on 16 vCPUs (AMD EPYC).", "r²SCAN+rVV10 elastic constants in VASP, 6 runs (95 to 104 atoms): 721 to 1,207 s each on 16 vCPUs (AMD EPYC, Intel Xeon).", "HSE06 levels in VASP, 4 runs (97 to 104 atoms): 248 to 424 s each on 16 vCPUs (AMD EPYC).", "r²SCAN optical spectrum in VASP, 4 runs (97 to 104 atoms): 811 to 1,325 s each on 16 vCPUs (AMD EPYC)."]}